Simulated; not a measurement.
{"formula": "Zr3O", "space_group": "R-3c", "property": "surface energy and work function", "of": {"face": "(1 1 -2 3)", "termination": "half a plane of O, with 3 Zr at 1.03 Å beneath it as cut"}, "method": {"name": "r²SCAN on a slab", "program": "dft", "known_error": "In our r²SCAN tests, work functions were 0.2 eV too low on average and up to 0.7 (37 faces of 16 crystals), and five elements' mean surface energies within 21% of measurement; compounds' are untested."}, "notes": ["The surface stress is rough: in our test on one face of a metal, it went from 0.8 to 1.9 N/m with the mesh and the thickness.", "The cut leaves half of one plane on each side, and a face that ends in a whole plane can have very different values.", "The cut breaks 36.2 Zr–Zr (3.20 to 3.35 Å) and 8.6 Zr–O (2.27 Å) bonds per nm², for the two new faces together.", "The slab is bare and stoichiometric. A learned potential (PET-OMat) chose its cut and starting positions, from which r²SCAN relaxed it. A reconstruction may have been missed, and no other thickness was tried."], "structure": {"cell": {"a": 5.656, "c": 15.581}, "sites": [["Zr", "18e", 0.3419, 0, 0.25], ["O", "6b", 0, 0, 0]], "relaxed_in": "r²SCAN", "starting_structure": "a measured one from the Crystallography Open Database", "slab": {"atoms": 80, "thickness_A": 12.4, "surface_cell": {"a": 9.8, "b": 12.27, "gamma": 105.4}}}, "values": {"surface_energy_J_per_m2": 1.82, "work_function_eV": 3.68, "tensile_surface_stress_averaged_over_directions_N_per_m": 1.8, "outer_atoms_move_out_from_slab_middle_A": {"O": -0.28}}, "ground_state": {"method": "r²SCAN", "program": "dft", "energy_above_hull_meV_per_atom": 0, "magnetic_order": "none"}, "notes_on_the_results": {"notes": ["Another cut of this face gives 1.82 J/m², as the mean of its two sides."]}, "run_times": {"this_property": ["The learned potential PET-OMat, screening and relaxations of candidate slabs, 3 runs (at most 112 atoms): from 38 s (1 face) to 2.5 min (13 faces) on 16 vCPUs (Intel Xeon), summing to 4.0 min.", "r²SCAN relaxation in a fixed cell, 5 runs (cell with vacuum): from 1.9 min (24 atoms, 49 k-points, 5 steps) to 15 min (80 atoms, 12 k-points, 7 steps) on 16 vCPUs (AMD EPYC), summing to 49 min.", "r²SCAN single point, 9 runs: from 17 s (24 atoms, 100 k-points, cell with vacuum) to 7.5 min (80 atoms, 30 k-points, cell with vacuum) on 16 vCPUs (AMD EPYC), summing to 19 min.", "r²SCAN single point (8 atoms, 1,300 k-points): 36 s on 4 vCPUs (AMD EPYC).", "Together these used 19 vCPU-hours.", "These runs were for 5 cuts of its faces together."]}}